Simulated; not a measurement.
{"series": "Ni in place of Ru at the grain boundaries of RuAl (CsCl type)", "what_changes": "the boundary", "about": "These values are gathered from the members' own records, and the series may have further members that aren't given here. A pair of members is compared in the methods that have both. The methods disagree on it if two put it in opposite orders, each by more than any stated margin, and it's otherwise too close to tell if one is within that margin. Signs are counted likewise. A percentage is null where the mean size is within the margin. Agreement between methods doesn't show that they're right.", "quantities": [{"quantity": "segregation energy, in eV: the guest's lowest form at the boundary less its lowest in the bulk, so negative where it's bound", "methods_and_checks": ["r²SCAN relaxations, from a learned potential's search, with the other methods as single points on those structures, scaled to their own lattices. They're at 0 K, with one guest in a small periodic cell. A guest is kept to its named sort of site, in the bulk too, though it may prefer another. In our tests on 6 cases in conducting compounds, twice the area moved the lowest segregation energy by 0.03 eV on average (3% of the mean size, and at most 0.05 eV), and the change in the work of separation by 0.02 eV on average (2% of the mean size, and at most 0.03 eV). Harder searches on other potentials found a form over 0.05 eV lower, in the bulk or at the boundary, in 1 of 20 random cases, and on the faces in 1 of 20. The wider cells were of NiAl, RuAl and TiN, the searches were in those, ZrN and TaN, and neither had a silicide or an antisite. Too few measurements could be compared to pass or fail our segregation energies in conducting compounds. Against the only one, a loosely measured free energy in NiAl, r²SCAN bound the guest too strongly, by 438% of the measured size."], "members": [{"member": "Σ3 (112)[1-10] symmetric tilt boundary", "note": "In r²SCAN, at the boundary, the cell without the guest is magnetic, which may be an artefact.", "r²SCAN": 0.0, "PBEsol": -0.02, "RPBE": -0.01}, {"member": "Σ5 (210)[001] symmetric tilt boundary", "r²SCAN": 0.12, "PBEsol": 0.05, "RPBE": 0.09}, {"member": "Σ5 (310)[001] symmetric tilt boundary", "r²SCAN": 0.22, "PBEsol": 0.15, "RPBE": 0.15}, {"member": "Σ7 (321)[-111] symmetric tilt boundary", "r²SCAN": -0.52, "PBEsol": -0.56, "RPBE": -0.45}, {"member": "Σ3 (111)[1-10] symmetric tilt boundary", "r²SCAN": 0.18, "PBEsol": 0.09, "RPBE": 0.15}, {"member": "Σ9 (221)[1-10] symmetric tilt boundary", "r²SCAN": 0.01, "PBEsol": -0.04, "RPBE": -0.01}], "agreement": {"margin": 0.05, "all methods": {"on_each_member's_sign": {"agree": 3, "disagree": 0, "too_close_to_tell": 3}, "on_each_pair's_order": {"agree": 12, "disagree": 0, "too_close_to_tell": 3}}, "PBEsol against r²SCAN": {"on_each_member's_sign": {"agree": 3, "disagree": 0, "too_close_to_tell": 3}, "on_each_pair's_order": {"agree": 12, "disagree": 0, "too_close_to_tell": 3}, "mean_difference": -0.0567, "mean_absolute_difference_as_percent_of_the_mean_size": 32.4, "mean_absolute_difference_in_changes_between_members_as_percent_of_their_mean_size": 10.6}, "RPBE against r²SCAN": {"on_each_member's_sign": {"agree": 4, "disagree": 0, "too_close_to_tell": 2}, "on_each_pair's_order": {"agree": 13, "disagree": 0, "too_close_to_tell": 2}, "mean_difference": -0.015, "mean_absolute_difference_as_percent_of_the_mean_size": 21.9, "mean_absolute_difference_in_changes_between_members_as_percent_of_their_mean_size": 17.7}}}]}